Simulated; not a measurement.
{"formula": "Ca4IrGa12", "space_group": "Im-3m", "property": "electric field gradients and quadrupole couplings", "method": {"name": "r²SCAN", "program": "dft", "known_error": "In our tests on 74 crystals, 83 quadrupole couplings of various elements lay typically 10% from the measured ones, and within 25% four times in five, though small ones can be far off."}, "notes": ["The gradients are for atoms at rest. Vzz is the tensor's principal value of largest size. A coupling is the size of eQVzz/h, for the isotope's tabulated quadrupole moment Q (Stone, IAEA, INDC(NDS)-0833, 2021). A site's number counts its element's sites in the structure's order.", "Spin–orbit coupling is left out, which can move the gradients at and beside Ir. In our tests it moved some heavy elements' by next to nothing, and Bi's in Bi₂Se₃ by over half."], "caution": "Some of these results are doubtful; see the notes after them.", "structure": {"cell": {"a": 8.665}, "sites": [["Ca", "8c", 0.25, 0.25, 0.25], ["Ir", "2a", 0, 0, 0], ["Ga", "12d", 0.25, 0, 0.5], ["Ga", "12e", 0.2905, 0, 0]], "relaxed_in": "r²SCAN", "starting_structure": "a calculated one from the Alexandria database"}, "values": {"sites": {"Ca": {"Vzz_1e21_V_per_m2": 1.61, "asymmetry": 0.0, "isotope": "43Ca", "quadrupole_coupling_size_MHz": 1.58, "highest_NQR_line_MHz": 0.339}, "Ir": {"Vzz_1e21_V_per_m2": 0.0}, "Ga1": {"Vzz_1e21_V_per_m2": 4.79, "asymmetry": 0.0, "Vzz_axis": "along ⟨100⟩", "isotope": "69Ga", "quadrupole_coupling_size_MHz": 19.8, "highest_NQR_line_MHz": 9.91}, "Ga2": {"Vzz_1e21_V_per_m2": -4.92, "asymmetry": 0.0, "Vzz_axis": "along ⟨100⟩ (towards a neighbouring Ir)", "isotope": "69Ga", "quadrupole_coupling_size_MHz": 20.4, "highest_NQR_line_MHz": 10.2}}}, "ground_state": {"method": "r²SCAN", "program": "dft", "energy_above_hull_meV_per_atom": 113, "magnetic_order": "none"}, "notes_on_the_results": {"notes": ["By Löwdin's projections, Ga1's p orbital along the axis of Vzz holds 0.58 electrons, and the two across it 0.73 each on average; Ga2's p orbital along the axis of Vzz holds 0.72 electrons, and the two across it 0.68 each on average. These counts move charge from anions to cations, so they compare only between sites with like neighbours, and to about 0.03 electron. In our tests an imbalance of under 0.2 electron followed the gradient poorly.", "At Ca, a coarser mesh of k-points may change the gradient by up to a quarter, or by 0.04 × 10²¹ V/m² where it is small."]}, "run_times": {"this_property": ["r²SCAN single point with electric field gradients (17 atoms, 9×9×9 k-mesh): 14 s on 16 vCPUs (Intel Xeon).", "r²SCAN single point with electric field gradients (17 atoms, 7×7×7 k-mesh): 56 s on 4 vCPUs (Intel Xeon).", "r²SCAN single point (17 atoms, 7×7×7 k-mesh): 15 s on 4 vCPUs (AMD EPYC).", "Together these used 8.5 vCPU-minutes."]}}